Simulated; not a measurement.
{"formula": "Rb2S", "space_group": "Fm-3m", "property": "relaxed structure and ground state", "method": {"name": "optB86b-vdW", "program": "VASP 6.6.1", "in_general": "The crystal is relaxed with density functional theory in VASP, a plane-wave PAW code, using optB86b-vdW, a nonlocal van der Waals functional, with spin. DFT starts from a learned potential's guess (PET-MAD or PET-OMat) where that lies near the starting structure, and from the starting structure too where the guess goes far. A few collinear magnetic orders are tried wherever a moment survives, and the relaxation keeps the starting symmetry unless such an order lowers it. All this is at 0 K, for perfectly ordered crystals, without zero-point energy, spin–orbit coupling or a Hubbard U. VASP gives the energies, forces and stresses, and our own optimiser moves the atoms and the cell, with the stress corrected for the finite cutoff."}, "values": {"volume_Å3_per_atom": 38.09, "density_g_per_cm3": 2.95, "formation_energy_eV_per_atom": -1.113, "band_gap_eV": 1.91, "least_direct_gap_eV": 2.32, "magnetic_order": "none"}, "structure": {"cell": {"a": 7.703}, "sites": [["Rb", "8c", 0.25, 0.25, 0.25], ["S", "4a", 0, 0, 0]], "relaxed_in": "optB86b-vdW", "starting_structure": "a measured one from the Crystallography Open Database", "before_relaxation": {"space_group": "Fm-3m", "cell": {"a": 7.65}, "sites": [["Rb", "8c", 0.25, 0.25, 0.25], ["S", "4a", 0, 0, 0]]}}, "measured": ["Measured at an unlisted temperature: a = 7.650 Å (Wyckoff, Crystal Structures, volume 1, 1963; COD 9009068). The relaxed volume is 2.1% larger."], "notes_on_the_results": {"notes": ["Relaxed Rb₂S: space group Fm-3m, 3 atoms in the primitive cell, 38.09 Å³ per atom, 2.95 g/cm³", "Neighbours: Rb has 4 S at 3.34 Å [RbS₄ tetrahedron]. S has 8 Rb at 3.34 Å [SRb₈ cube]. The shortest Rb–Rb distance is 3.85 Å.", "Formation energy: −1.113 eV per atom, from bcc Rb (space group Im-3m) and orthorhombic S₈ (space group Fddd).", "Magnetism: no moments survive from a start with parallel spins.", "Band gap (optB86b-vdW): 1.91 eV, indirect, from X to Γ. The least direct gap is 2.32 eV, at Γ."]}, "run_times": {"this_calculation": ["VASP, optB86b-vdW single point (3 atoms, 4×4×4 k-mesh, spin-polarised, light settings): 21 s on 16 vCPUs (Intel Xeon).", "The learned potential PET-OMat, finite-difference Hessian to precondition DFT's relaxation, 2 runs (3 atoms): 7 to 8 s each on 4 vCPUs (Intel Xeon).", "VASP, optB86b-vdW relaxation, 2 runs (3 atoms, 3 steps): 47 s (4×4×4 k-mesh) and 57 s (6×6×6 k-mesh) on 16 vCPUs (AMD EPYC).", "VASP, optB86b-vdW single point with band energies (3 atoms, 5×5×5 k-mesh, bands at 38 k-points): 31 s on 16 vCPUs (AMD EPYC).", "Together these used 43 vCPU-minutes."]}}